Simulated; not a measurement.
{"formula": "Ba2YbSeO6", "space_group": "Fm-3m", "property": "relaxed structure and formation energy", "method": {"name": "r²SCAN", "program": "dft", "known_error": "On oxides and halides in our tests, it missed measured formation enthalpies by 0.07 eV per atom and volumes by 1% on average. Its competing phases and elements may have used any of our builds. Put on one zero, their energies agreed within 0.13 meV per atom in nine of ten, but about one magnetic run in fifty ended in another state."}, "notes": ["A learned potential took the relaxation's first steps, and DFT finished it. No distortion of lower symmetry was looked for, except any that an order of spins or orbitals brings, so the crystal may be unstable against one.", "The values with spin–orbit coupling rest on a further run, with no atom moved and the spins started along c. All the others leave it out.", "The hull is built from a list of measured and predicted phases of these elements, in the same method. Most of those were relaxed by a learned potential and then loosely by DFT, which in a few left the potential's cell as it was.", "The formation energy is relative to bcc Ba, fcc Yb, trigonal Se and O₂ molecules.", "Our list of phases has no other structure of this formula, so none was compared.", "r²SCAN binds trivalent Yb too weakly, by about 0.6 eV for each Yb atom beyond its usual error, and divalent YbCl₂ by 0.4, in our tests against measurement. It also puts Yb's filled 4f levels too high, which narrows the gap of a compound of divalent Yb or closes it.", "Its gap is called direct or indirect in the zone of the magnetic cell, which is 4 times as large as the crystal's primitive cell and folds its bands.", "Its band edges weren't searched for again with spin–orbit coupling, so its gap with that may be too wide. Its two gaps alone don't show whether spin–orbit coupling has inverted the bands.", "Beside the open 4f shell of trivalent Ce, Eu or Yb, the gap in r²SCAN usually opens at the 4f levels, and was 4 to 8 times too narrow in our tests on five oxides.", "r²SCAN can choose the wrong magnetic order, or give one to a crystal that really has none."], "values": {"formation_energy_eV_per_atom": -2.407, "energy_above_hull_meV_per_atom": 101, "cohesive_energy_eV_per_atom": 4.97, "band_gap_eV": 0.09, "gap_is_direct": false, "least_direct_gap_eV": 0.12, "density_g_per_cm3": 7.31, "volume_Å3_per_atom": 14.15, "magnetic_order": "antiferromagnetic", "kind_of_order_is_decided_in_this_method": true, "net_moment_μB_per_formula_unit": 0.0, "formation_energy_with_spin_orbit_eV_per_atom": -2.415, "band_gap_with_spin_orbit_eV": 0.08, "dimensions_of_bonding": 3, "is_polar": false, "nearest_neighbours_Å": {"Se–O": 1.92, "Yb–O": 2.22, "Ba–O": 2.93}, "neighbours": {"Ba": "12 O at 2.93 Å [BaO₁₂ cuboctahedron]", "Yb": "6 O at 2.22 Å [YbO₆ octahedron]", "Se": "6 O at 1.92 Å [SeO₆ octahedron]", "O": "1 Se at 1.92 Å, 1 Yb at 2.22 Å and 4 Ba at 2.93 Å"}, "shortest_distances_of_other_pairs_Å": {"Ba–Yb": 3.58}, "lowest_mixture_of_other_formulas": [{"formula": "BaYb2O4", "space_group": "Pnma", "share_of_atoms": 0.35, "formation_energy_eV_per_atom": -3.294, "structure_is_from": "the Materials Project"}, {"formula": "BaSeO4", "space_group": "Pnma", "share_of_atoms": 0.3, "formation_energy_eV_per_atom": -1.875, "structure_is_from": "the Materials Project"}, {"formula": "BaSeO3", "space_group": "P2_1/m", "share_of_atoms": 0.25, "formation_energy_eV_per_atom": -2.066, "structure_is_from": "the Materials Project"}, {"formula": "BaO", "space_group": "Fm-3m", "share_of_atoms": 0.1, "formation_energy_eV_per_atom": -2.759, "structure_is_from": "the Materials Project"}], "energy_above_that_mixture_meV_per_atom": 101}, "structure": {"cell": {"a": 8.272}, "sites": [["Ba", "8c", 0.25, 0.25, 0.25], ["Yb", "4a", 0, 0, 0], ["Se", "4b", 0.5, 0.5, 0.5], ["O", "24e", 0.2681, 0, 0]], "relaxed_in": "r²SCAN", "before_relaxation": {"source": "a calculated one from the Alexandria database", "space_group": "Fm-3m", "cell": {"a": 8.257}, "sites": [["Ba", "8c", 0.25, 0.25, 0.25], ["Yb", "4a", 0, 0, 0], ["Se", "4b", 0.5, 0.5, 0.5], ["O", "24e", 0.276, 0, 0]]}}, "notes_on_the_results": {"notes": ["Through its 12 O, Ba shares faces with 6 Ba, 4 Yb and 4 Se, and corners with 12 Ba. Through its 6 O, Yb shares faces with 8 Ba, and corners with 6 Se. Through its 6 O, Se shares faces with 8 Ba, and corners with 6 Yb.", "The relaxed crystal is itself among the listed phases, one built by analogy with a form of Ba₂CaSeO₆.", "In its magnetic order, a distortion shifts atoms by up to 0.09 Å, which is averaged out in the structure that is given. Before that averaging, Yb has 6 O at 2.15 to 2.29 Å."]}, "run_times": {"relaxation_and_ground_state": ["The learned potential PET-MAD, first guess at the structure, which DFT may not use (10 atoms): 15 s on 4 vCPUs (AMD EPYC).", "r²SCAN single point, 10 runs (spin-polarised): from 9 s (10 atoms, 4×4×4 k-mesh) to 33 s (10 atoms, 9×9×9 k-mesh) on 4 vCPUs (AMD EPYC), summing to 3.2 min.", "r²SCAN relaxation (10 atoms, 7×7×7 k-mesh, spin-polarised, 6 steps): 48 s on 16 vCPUs (Intel Xeon).", "r²SCAN single point, 2 runs (10 atoms, 5×5×5 k-mesh, light settings): 4 s and 7 s (spin-polarised) on 4 vCPUs (AMD EPYC).", "r²SCAN single point, 4 runs (spin-polarised): from 12 s (20 atoms, 288 k-points) to 54 s (40 atoms, 80 k-points) on 16 vCPUs, summing to 2.1 min.", "r²SCAN relaxation, 5 runs (spin-polarised): from 13 s (20 atoms, 150 k-points, 4 steps) to 2.7 min (40 atoms, 160 k-points, 6 steps) on 16 vCPUs (AMD EPYC), summing to 5.0 min.", "r²SCAN single point with band energies, 4 runs (40 atoms, spin-polarised): from 37 s (24 k-points, bands at 9 k-points) to 2.6 min (80 k-points, bands at 47 k-points) on 16 vCPUs, summing to 7.2 min.", "r²SCAN+SOC single point with band energies (40 atoms, 24 k-points, bands at 9 k-points): 2.3 min on 16 vCPUs (AMD EPYC).", "Together these used 4.9 vCPU-hours."]}}